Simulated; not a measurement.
{"formula": "Y4SiAs2Se", "space_group": "I-4m2", "property": "plasma frequency and Fermi velocity", "method": {"name": "r²SCAN", "program": "The DFT code and BoltzTraP2 26.3.1", "known_error": "In our tests on 28 metals, its plasma frequencies missed the measured ones by 13% in the median and were mostly too high, most of all in the magnets Fe and FeSn, at 1.7 and 2.6 times the measured."}, "notes": ["BoltzTraP2 interpolated the bands from 278 irreducible k-points. The sums over the Fermi surface are at 300 K, without spin–orbit coupling. The plasma frequency is Drude's, unscreened. All electrons are taken to have one mean free path λ, which isn't calculated. Correlations that make electrons heavier are left out."], "values": {"plasma_frequency_eV": 1.88, "rms_fermi_velocity_1e5_m_per_s": 5.38, "resistivity_times_mean_free_path_1e-16_ohm_m2": 79.5, "lowest_plasma_frequency_eV": 1.82, "highest_plasma_frequency_eV": 2.0, "resistivity_times_mean_free_path_along_best_axis_1e-16_ohm_m2": 71.7, "resistivity_times_mean_free_path_along_worst_axis_1e-16_ohm_m2": 84.1}, "structure": {"cell": {"a": 5.816, "c": 11.648}, "sites": [["Y", "4e", 0, 0, 0.2487], ["Y", "4f", 0, 0.5, 0.0038], ["Si", "2a", 0, 0, 0], ["As", "2b", 0, 0, 0.5], ["As", "2c", 0, 0.5, 0.25], ["Se", "2d", 0, 0.5, 0.75]], "relaxed_in": "r²SCAN", "starting_structure": "a calculated one from the Alexandria database"}, "ground_state": {"method": "r²SCAN", "program": "dft", "energy_above_hull_meV_per_atom": 29, "magnetic_order": "none"}, "notes_on_the_results": {"notes": ["The plasma frequency is 1.82 eV in the ab plane and 2.00 along c, with a root mean square of 1.88. On their own k-mesh, these sums have 0.12 states per eV and atom at the Fermi level.", "The resistivity times λ is 84.1 × 10⁻¹⁶ Ω m² in the ab plane and 71.7 along c, with a harmonic mean of 79.5."]}, "run_times": {"this_property": ["r²SCAN single point with band energies, 2 runs (8 atoms, 245 k-points): 15 s (bands at 46 k-points) and 24 s (bands at 105 k-points) on 4 vCPUs (AMD EPYC).", "r²SCAN single point with band energies, 3 runs (8 atoms, 245 k-points): from 16 s to 21 s (both of those: bands at 320 k-points) on 16 vCPUs (AMD EPYC), summing to 57 s.", "BoltzTraP2, band interpolation and Boltzmann transport, 3 runs (8 atoms, 7 bands): from 4 s (46 irreducible k-points) to 5 s (105 irreducible k-points) on 4 vCPUs (AMD EPYC), summing to 13 s.", "Together these used 19 vCPU-minutes."]}}